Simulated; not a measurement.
{"material": "amorphous Sb₁₈Ge₁₅Se₆₇", "nominal_atomic_percent": {"Ge": 15.0, "Sb": 18.0, "Se": 67.0}, "how_its_cells_were_made": "A learned potential (a NEP) cooled 6 melts of about 100 atoms (starting temperature 1200 K) at 0.7 K/ps, under 0.3 GPa, and another, PET-MAD, annealed them. VASP, in r²SCAN+rVV10 without spin, then relaxed each glass's atoms and volume at 0 K. The melts were cooled under a load, which was chosen to bring six trial glasses near their measured densities. So fast a quench leaves more disorder than a real glass has, and the composition may really crystallise or unmix.", "cell": "Number 4 of 5. One cell's values scatter about the glass's.", "atoms_in_the_cell": {"Ge": 15, "Sb": 18, "Se": 67}, "structure": {"method": "A learned potential's quench, last relaxed in r²SCAN+rVV10 by our DFT code.", "cubic_cell_side_angstrom": 14.46, "positions_angstrom": {"Ge": [[0.64, 3.59, 5.83], [8.06, 11.24, 0.06], [13.39, 1.79, 0.71], [5.32, 13.21, 12.99], [0.94, 10.21, 3.38], [3.07, 0.84, 5.12], [3.62, 12.61, 2.8], [10.32, 13.98, 14.44], [11.77, 7.8, 10.32], [6.63, 4.56, 1.79], [1.32, 7.6, 0.8], [1.5, 6.69, 4.26], [1.25, 11.59, 10.34], [8.75, 0.16, 5.9], [4.63, 10.24, 0.27]], "Sb": [[9.12, 5.95, 11.12], [2.58, 4.9, 9.5], [14.31, 6.71, 7.4], [5.21, 0.79, 10.36], [8.17, 3.41, 8.33], [0.24, 3.41, 12.15], [13.81, 0.18, 9.86], [12.8, 5.76, 1.09], [3.83, 8.11, 11.16], [5.73, 13.47, 6.77], [11.15, 2.82, 5.89], [11.49, 13.14, 3.44], [7.91, 10.3, 5.09], [7.15, 1.89, 14.08], [5.9, 7.29, 3.7], [5.86, 6.77, 8.29], [9.69, 7.39, 2.47], [12.06, 11.13, 9.15]], "Se": [[10.04, 11.82, 13.37], [3.44, 11.85, 13.51], [8.47, 3.29, 10.91], [3.64, 8.06, 0.26], [13.46, 1.45, 3.08], [10.78, 7.03, 0.1], [8.48, 3.23, 1.41], [7.96, 7.55, 5.17], [1.85, 5.7, 2.16], [12.73, 1.91, 11.41], [5.81, 4.7, 4.0], [4.93, 4.26, 8.71], [5.43, 10.15, 6.25], [8.83, 10.43, 7.54], [7.88, 0.03, 8.1], [2.65, 1.49, 2.88], [2.96, 5.79, 11.89], [10.62, 5.39, 5.59], [10.98, 13.78, 5.93], [11.52, 13.39, 10.18], [1.09, 2.04, 14.25], [0.87, 9.52, 11.49], [12.71, 14.04, 0.05], [6.63, 9.78, 8.27], [3.43, 8.01, 8.62], [8.78, 6.04, 8.52], [4.11, 0.75, 12.7], [8.7, 2.33, 5.03], [6.79, 13.26, 0.43], [11.96, 3.54, 14.41], [11.85, 5.62, 11.12], [10.4, 4.95, 3.26], [9.45, 14.14, 2.22], [4.46, 0.25, 2.01], [7.24, 6.9, 1.38], [7.28, 13.29, 4.6], [13.7, 4.17, 7.68], [8.58, 10.15, 2.03], [1.15, 1.37, 6.45], [0.65, 13.36, 11.73], [2.52, 5.12, 5.78], [13.73, 3.72, 3.84], [14.12, 8.99, 1.8], [6.56, 9.78, 13.35], [5.05, 1.51, 6.15], [12.44, 10.29, 5.68], [10.61, 2.62, 8.4], [2.54, 8.84, 4.52], [1.61, 11.87, 1.81], [3.15, 12.87, 5.15], [12.93, 9.67, 11.46], [6.43, 3.95, 12.66], [14.2, 11.6, 4.89], [6.3, 7.27, 10.82], [9.77, 8.83, 10.81], [2.04, 2.49, 10.49], [5.19, 10.84, 2.56], [3.5, 11.68, 9.53], [12.02, 7.8, 7.95], [9.5, 1.18, 12.99], [14.4, 6.69, 13.59], [6.55, 13.11, 10.98], [3.36, 13.93, 8.89], [10.8, 10.51, 3.88], [4.94, 4.06, 0.24], [0.01, 11.51, 8.32], [13.66, 6.73, 4.85]]}}, "density": {"method": "The volume that VASP's r²SCAN+rVV10 gave after the learned potential's quench.", "known_error": "It was about 4% under the measured density in 32 chalcogenide glasses and films.", "g_per_cm3": 4.71}, "thermal_conductivity": {"method": "Calculated by the harmonic theory of Allen and Feldman, in r²SCAN+rVV10 without spin, by our plane-wave PAW DFT code. That relaxed the cell's atoms again at its volume, to 0.003 eV/Å, and found its force constants by perturbation theory, at 300 eV and Γ. They were interpolated to 4×4×4 wavevectors, with the long-ranged forces of the Born charges. A mode's diffusivity sums its couplings to the others by the heat flux, and we gave that sum's delta function a Gaussian's standard deviation of 0.36 meV, which is four spacings of the lower half of the modes. The modes have Bose–Einstein statistics, and the structure is frozen at every temperature. Anharmonicity, the long free paths of sound waves, any electrons' heat and a film's interfaces are left out.", "known_error": "It usually reads low, and it failed its check on changes. For about 35 chalcogenide glasses and films at room temperature, it gave a median of about 0.75 of the measured value, and 0.6 to 1.15 for eight in ten. Most bulk selenides read about 0.7, as did Ge₂Sb₂Te₅, the best-measured film, while one laboratory's films and two Te-rich glasses mostly read high. It followed the changes among bulk Ge–Ga–Se glasses, but among like tellurides it did worse than assuming none. Other temperatures are unchecked, and many such glasses soften or crystallise below 600 K.", "at_300_k_w_per_m_k": 0.147, "along_x_y_and_z_at_300_k_w_per_m_k": [0.15, 0.166, 0.126], "by_temperature_w_per_m_k": {"100 K": 0.133, "150 K": 0.141, "200 K": 0.144, "250 K": 0.146, "300 K": 0.147, "400 K": 0.148, "500 K": 0.149, "600 K": 0.149}}, "dielectric_response": {"method": "Perturbation theory in r²SCAN+rVV10 by our DFT code, on one shifted k-point, with the ions' part from the harmonic modes at Γ. One soft mode can dominate that part in a cell.", "known_error": "These weren't checked against measurements, and defect levels in a quenched cell's gap can inflate them. In 99 chalcogenide cells the electronic constant was a median 6% above that of a method in VASP, and the static one 9%. In this cell, the program warned that the k-points may be too few for this response.", "electronic_dielectric_constant": 8.37, "static_dielectric_constant": 16.4, "mean_born_charges_e": {"Ge": 2.54, "Sb": 2.92, "Se": -1.35}}, "notes_on_the_results": {"remarks": ["One melt gave no relaxation. The relaxation stalled."]}, "run_times": ["r²SCAN+rVV10 relaxation, perturbation theory with a field and Allen–Feldman sums in our DFT code (100 atoms): 1,067 s on 16 vCPUs (AMD EPYC)."]}